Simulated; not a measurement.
{"formula": "CaVO3", "space_group": "Pnma", "property": "surface energy and work function", "of": {"face": "(1 2 0)", "termination": "O, with O at 0.19 Å and Ca2V2O2 at 0.65 Å beneath it as cut"}, "method": {"name": "r²SCAN on a slab", "program": "dft"}, "notes": ["The cut breaks 20.2 Ca–O (2.38 to 2.96 Å) and 11.5 V–O (1.90 to 1.94 Å) bonds per nm², for the two new faces together.", "The slab is bare and stoichiometric. A learned potential (PET-OMat) chose its cut and starting positions, from which r²SCAN relaxed it.", "The remaining notes are on the crystal's structure and ground state.", "Without a U, r²SCAN can turn an insulating oxide or halide with moments into a metal.", "r²SCAN can give a metal moments that are too large, or that the real one lacks, and can choose the wrong order."], "caution": "Some of these results are doubtful; see the notes after them.", "values": {"surface_energy_J_per_m2": null, "work_function_eV": null}, "structure": {"cell": {"a": 5.348, "b": 7.514, "c": 5.306}, "sites": [["Ca", "4c", 0.0349, 0.25, 0.4928], ["V", "4a", 0, 0, 0], ["O", "4c", 0.4865, 0.25, 0.5667], ["O", "8d", 0.2184, 0.5346, 0.7124]], "relaxed_in": "r²SCAN", "starting_structure": "a calculated one from the Materials Project", "slab": {"atoms": 80, "thickness_A": 12.3, "surface_cell": {"a": 5.31, "b": 13.07, "gamma": 90.0}}}, "ground_state": {"method": "r²SCAN", "program": "dft", "energy_above_hull_meV_per_atom": 0, "magnetic_order": "ferromagnetic", "kind_of_order_is_decided_in_this_method": false}, "notes_on_the_results": {"notes": ["More than 3.5 Å below the face, neighbouring atoms move 0.5 Å against each other as the slab relaxes, so it may no longer be a piece of this crystal. So its figures are unreliable, and none is given as a value.", "In r²SCAN+U (U = 1 eV on V) the crystal has a gap of 0.35 eV. Here it's relaxed and cut without the U, since our slabs can't be started from the orbitals that it fills with one. The slab's d or f electrons may still have settled in other orbitals than the crystal's, which isn't checked directly.", "The remaining notes are on the crystal's structure and ground state.", "Learned potentials relaxed some other structures of this formula and put them higher, and DFT didn't calculate them, so one may still be lower.", "The magnetic order is undecided, since the lowest states are too close to rank with confidence."], "on_the_method": {"known_error": "None applies, since it gives no value."}}, "run_times": {"this_property": ["The learned potential PET-OMat, first guess at the structure, which DFT may not use (20 atoms): 12 s on 4 vCPUs (AMD EPYC).", "The learned potential PET-OMat, screening and relaxations of candidate slabs, 4 runs: from 93 s (at most 96 atoms, 1 face) to 4.4 min (at most 96 atoms, 10 faces) on 16 vCPUs (AMD EPYC), summing to 11 min.", "r²SCAN relaxation in a fixed cell, 4 runs (spin-polarised, cell with vacuum): from 15 min (40 atoms, 49 k-points, 10 steps) to 2.9 h (80 atoms, 21 k-points, 17 steps) on 16 vCPUs, summing to 6.3 h.", "r²SCAN single point, 7 runs (spin-polarised): from 92 s (20 atoms, 1,144 k-points) to 21 min (80 atoms, 55 k-points, cell with vacuum) on 16 vCPUs, summing to 60 min.", "Together these used 119 vCPU-hours.", "These runs were for 4 cuts of its faces together."]}}